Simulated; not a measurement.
{"material": "amorphous Ho₀.₇Si₀.₃O₁.₆₅ on 4H-SiC", "family": "amorphous insulators on GaN and silicon carbide", "design": {"channel": "4H-SiC", "host": "Ho", "guest": "Si", "share": 0.3, "nitrogen": 0}, "what": "one cell of amorphous Ho₀.₇Si₀.₃O₁.₆₅", "formula": "Ho28O66Si12", "method": "Quenched from the melt with the learned potential PET-MAD, which also gave the vibrations, and relaxed with its cell in r²SCAN (our DFT code). The gap with vibrations is from one snapshot, so its difference from the gap at rest is noisy. A gap is at Γ. It passes over one filled level for every 20 anions, and up to as many empty ones that are spread over fewer than ten atoms. The optical permittivity is from r²SCAN in VASP.", "check_against_measurements": {"summary": "Barriers for holes were compared with 18 photoemission values from three groups, mostly of simple oxides on GaN. A change of insulator within one group's values was 0.63 eV off, against 1.03 eV for predicting no change, but among the metal oxides alone it was hardly better than predicting no change. Barriers for electrons failed the same check (1.6 eV off, no better than no change), and oxynitrides, the interface's own dipole and the other properties are unchecked.", "properties": {"barrier for holes": {"bar": "missed, with an error in a change of 0.63 eV, where 0.5 was allowed and predicting no change gives 1.03", "least_change_taken_as_resolved": "0.65 eV"}}, "failed": {"barrier for electrons": "an error in a change of 1.63 eV, against a bar of 0.50 and 1.60 for predicting no change"}}, "known_limit": "Against 12 measured cases on GaN and SiC, ten of this method's conduction edges were within about 0.8 eV, as often high as low. MgO's was about 3 eV too low, and that of an oxide of Al and Ti 1.5 eV too high. So a change in the barrier for electrons between insulators was no better than predicting none. Where our DFT code holds a lanthanide's 4f shell in the core, it uses pslibrary's PAW files with an added f projector. That projector was set by agreement with VASP, so a repeat in VASP isn't wholly independent.", "caveats": ["The learned potential treated Ho as Y. DFT has Ho with its 4f shell in the core, so the edges leave out any 4f levels.", "By our own rule, a cell is partly crystallised if its cations' strongest Bragg peak is over half a perfect crystal's. Glassy ones have 0.15 to 0.4 of it, and some lie between.", "The hybrid's gaps of these glasses can miss those of real films by about 2 eV either way. Silica's is 9.9 eV against a measured 8.9 (Afanas'ev and Stesmans, 2000), and MgO's barriers on GaN are 2.3 eV for holes and 0.1 for electrons, against a measured 1.2 and 2.8 (Supardan and colleagues, 2019)."], "quench_ps": 13.8, "partly_crystallised": false, "density_g_cm3": 6.84, "optical_permittivity_zz": 3.325, "gap_ev": {"r2scan": 4.383, "hse06": 5.418, "dielectric_dependent_pbe0": 6.629, "dielectric_dependent_pbe0_with_vibrations": 6.474}, "cations": {"Ho": {"anions_around": 6.821, "median_bond_angstrom": 2.304}, "Si": {"anions_around": 4.083, "median_bond_angstrom": 1.637}}, "largest_force_left_ev_angstrom": 0.041, "structure_from_learned_potential": {"lattice_angstrom": [[11.423, 0.0, 0.0], [0.0, 11.423, 0.0], [0.0, 0.0, 11.423]], "sites_fractional": [["O", 0.8882, 0.6333, 0.7216], ["O", 0.6164, 0.4465, 0.2201], ["O", 0.1134, 0.707, 0.0071], ["O", 0.6627, 0.9332, 0.6923], ["O", 0.8469, 0.5941, 0.2574], ["O", 0.3668, 0.5925, 0.6685], ["Si", 0.5994, 0.3078, 0.2011], ["Si", 0.9182, 0.5778, 0.589], ["Ho", 0.4944, 0.2665, 0.489], ["O", 0.7878, 0.8092, 0.1669], ["Ho", 0.4789, 0.4782, 0.7924], ["O", 0.9688, 0.4428, 0.6022], ["O", 0.7756, 0.0818, 0.9353], ["Si", 0.5682, 0.6893, 0.9364], ["Si", 0.5789, 0.0472, 0.7011], ["O", 0.6396, 0.0103, 0.1323], ["Ho", 0.1569, 0.0622, 0.9638], ["Si", 0.2808, 0.412, 0.3384], ["O", 0.6062, 0.5529, 0.9642], ["O", 0.6139, 0.6908, 0.3079], ["Ho", 0.9512, 0.2824, 0.4613], ["Ho", 0.213, 0.5874, 0.1207], ["Ho", 0.5723, 0.1265, 0.9892], ["O", 0.8897, 0.3891, 0.3132], ["O", 0.5252, 0.7252, 0.5665], ["O", 0.1371, 0.7332, 0.7027], ["Ho", 0.7983, 0.7682, 0.3692], ["O", 0.3079, 0.7092, 0.4896], ["O", 0.9777, 0.8379, 0.3215], ["O", 0.0408, 0.5506, 0.1823], ["Ho", 0.7011, 0.7385, 0.6592], ["O", 0.0768, 0.2123, 0.5888], ["O", 0.347, 0.1734, 0.5756], ["O", 0.3459, 0.525, 0.2751], ["Si", 0.2005, 0.8601, 0.694], ["O", 0.1834, 0.2623, 0.8742], ["Ho", 0.698, 0.2993, 0.7025], ["O", 0.1956, 0.7495, 0.2457], ["O", 0.5074, 0.3289, 0.672], ["Ho", 0.8652, 0.2501, 0.0254], ["O", 0.8568, 0.1131, 0.7089], ["O", 0.0268, 0.6424, 0.5212], ["O", 0.2891, 0.4056, 0.744], ["Si", 0.9212, 0.4698, 0.1963], ["Ho", 0.2055, 0.1158, 0.4878], ["Ho", 0.7432, 0.0997, 0.263], ["Ho", 0.0177, 0.024, 0.2689], ["O", 0.0847, 0.4644, 0.8077], ["O", 0.4425, 0.0202, 0.7248], ["O", 0.8893, 0.0981, 0.4052], ["Si", 0.2379, 0.8852, 0.2167], ["O", 0.35, 0.0944, 0.9502], ["Ho", 0.4681, 0.6093, 0.3969], ["Ho", 0.182, 0.5341, 0.619], ["O", 0.9888, 0.1354, 0.8902], ["O", 0.541, 0.4566, 0.4603], ["O", 0.6117, 0.1193, 0.5789], ["O", 0.2072, 0.3788, 0.2138], ["O", 0.3468, 0.2921, 0.3676], ["O", 0.6666, 0.492, 0.742], ["O", 0.7954, 0.5969, 0.5149], ["O", 0.5853, 0.7524, 0.0637], ["Ho", 0.006, 0.2838, 0.7499], ["Ho", 0.4, 0.9028, 0.8703], ["O", 0.0906, 0.2095, 0.3275], ["O", 0.8697, 0.6908, 0.978], ["O", 0.7731, 0.3136, 0.5284], ["O", 0.2045, 0.4559, 0.4483], ["Si", 0.8776, 0.0559, 0.8384], ["O", 0.482, 0.2505, 0.1484], ["Ho", 0.5646, 0.8685, 0.224], ["Si", 0.1096, 0.2741, 0.2019], ["O", 0.564, 0.9459, 0.929], ["Si", 0.2033, 0.4052, 0.8568], ["O", 0.1897, 0.9276, 0.8197], ["O", 0.1428, 0.9381, 0.1203], ["O", 0.1684, 0.1812, 0.1145], ["O", 0.6293, 0.2503, 0.3298], ["Ho", 0.1284, 0.7846, 0.4369], ["O", 0.6965, 0.2476, 0.1125], ["O", 0.8413, 0.3394, 0.844], ["Ho", 0.0093, 0.7435, 0.8533], ["O", 0.2018, 0.9595, 0.3387], ["Ho", 0.3318, 0.2828, 0.0481], ["O", 0.602, 0.1518, 0.7981], ["O", 0.6742, 0.7359, 0.8517], ["O", 0.4405, 0.7017, 0.8827], ["O", 0.8345, 0.4598, 0.078], ["O", 0.9008, 0.1007, 0.1504], ["Ho", 0.7393, 0.8829, 0.9879], ["Ho", 0.6943, 0.6057, 0.142], ["Ho", 0.972, 0.7321, 0.1449], ["Ho", 0.3812, 0.2095, 0.7614], ["O", 0.9072, 0.9165, 0.855], ["Ho", 0.7941, 0.5304, 0.8769], ["O", 0.1623, 0.9305, 0.5771], ["O", 0.3751, 0.8888, 0.188], ["O", 0.2563, 0.4583, 0.9775], ["O", 0.8216, 0.8316, 0.5476], ["O", 0.4537, 0.3174, 0.9092], ["Si", 0.3902, 0.7173, 0.6084], ["Ho", 0.7213, 0.4491, 0.4049], ["O", 0.342, 0.8259, 0.6873], ["Ho", 0.7783, 0.0121, 0.5439], ["O", 0.688, 0.9419, 0.3666], ["O", 0.0012, 0.3372, 0.1374]]}, "structure_after_r2scan": {"lattice_angstrom": [[11.629, 0.173, 0.042], [0.173, 11.026, -0.025], [0.042, -0.025, 11.384]], "sites_fractional": [["O", 0.8843, 0.6301, 0.7212], ["O", 0.6142, 0.4517, 0.2225], ["O", 0.1023, 0.7038, 0.0112], ["O", 0.6637, 0.9291, 0.6906], ["O", 0.8415, 0.592, 0.2589], ["O", 0.3715, 0.5936, 0.6684], ["Si", 0.6005, 0.3086, 0.2007], ["Si", 0.9197, 0.5727, 0.5888], ["Ho", 0.4922, 0.2668, 0.4895], ["O", 0.7821, 0.8103, 0.1667], ["Ho", 0.4787, 0.4829, 0.7946], ["O", 0.961, 0.43, 0.6032], ["O", 0.7769, 0.0831, 0.9328], ["Si", 0.57, 0.6912, 0.9364], ["Si", 0.5805, 0.0478, 0.7011], ["O", 0.6444, 0.0123, 0.1277], ["Ho", 0.1551, 0.0653, 0.965], ["Si", 0.2876, 0.4104, 0.3387], ["O", 0.6089, 0.5494, 0.9652], ["O", 0.6172, 0.6926, 0.3094], ["Ho", 0.9442, 0.2736, 0.4636], ["Ho", 0.2032, 0.5843, 0.1301], ["Ho", 0.5804, 0.1347, 0.9853], ["O", 0.8831, 0.3795, 0.3129], ["O", 0.5254, 0.7275, 0.5629], ["O", 0.1428, 0.7312, 0.7087], ["Ho", 0.7983, 0.7665, 0.3686], ["O", 0.3102, 0.7116, 0.4887], ["O", 0.9776, 0.832, 0.3192], ["O", 0.0331, 0.5508, 0.1886], ["Ho", 0.6984, 0.7302, 0.6562], ["O", 0.074, 0.2058, 0.5886], ["O", 0.343, 0.183, 0.5766], ["O", 0.3512, 0.5212, 0.2694], ["Si", 0.2013, 0.8624, 0.6962], ["O", 0.1736, 0.2621, 0.8694], ["Ho", 0.697, 0.3019, 0.6989], ["O", 0.2039, 0.7463, 0.2512], ["O", 0.5059, 0.3325, 0.6721], ["Ho", 0.8663, 0.2504, 0.024], ["O", 0.8548, 0.1126, 0.7051], ["O", 0.0304, 0.6365, 0.5279], ["O", 0.2881, 0.4118, 0.7537], ["Si", 0.9179, 0.4652, 0.1986], ["Ho", 0.207, 0.1168, 0.4885], ["Ho", 0.7502, 0.0975, 0.2571], ["Ho", 0.0199, 0.0208, 0.2709], ["O", 0.0826, 0.4768, 0.8077], ["O", 0.4462, 0.0251, 0.724], ["O", 0.8896, 0.091, 0.402], ["Si", 0.2444, 0.8859, 0.223], ["O", 0.3451, 0.0982, 0.9484], ["Ho", 0.4672, 0.6136, 0.3872], ["Ho", 0.1937, 0.5393, 0.6252], ["O", 0.9864, 0.1336, 0.8873], ["O", 0.5385, 0.4584, 0.4582], ["O", 0.6083, 0.1198, 0.5767], ["O", 0.1997, 0.386, 0.224], ["O", 0.352, 0.2823, 0.358], ["O", 0.6626, 0.5008, 0.7359], ["O", 0.8002, 0.5921, 0.5119], ["O", 0.5859, 0.7566, 0.0637], ["Ho", 0.0052, 0.2865, 0.7484], ["Ho", 0.4013, 0.911, 0.8687], ["O", 0.0891, 0.2081, 0.3303], ["O", 0.8639, 0.6892, 0.977], ["O", 0.7672, 0.3076, 0.5246], ["O", 0.2232, 0.4593, 0.4555], ["Si", 0.8783, 0.0539, 0.8348], ["O", 0.4883, 0.2528, 0.1427], ["Ho", 0.569, 0.8745, 0.226], ["Si", 0.1113, 0.2755, 0.2056], ["O", 0.5639, 0.9503, 0.9258], ["Si", 0.196, 0.4088, 0.8613], ["O", 0.1935, 0.9366, 0.8196], ["O", 0.1558, 0.941, 0.1225], ["O", 0.1768, 0.1847, 0.1164], ["O", 0.6291, 0.2462, 0.3282], ["Ho", 0.1282, 0.7806, 0.4363], ["O", 0.7006, 0.2494, 0.1119], ["O", 0.8384, 0.3405, 0.8415], ["Ho", 0.0064, 0.7299, 0.852], ["O", 0.1981, 0.9592, 0.3447], ["Ho", 0.3354, 0.2797, 0.0504], ["O", 0.6069, 0.1555, 0.7958], ["O", 0.6748, 0.7341, 0.8508], ["O", 0.4452, 0.7036, 0.8808], ["O", 0.834, 0.4574, 0.0787], ["O", 0.9069, 0.0941, 0.1455], ["Ho", 0.7383, 0.882, 0.9851], ["Ho", 0.6952, 0.6064, 0.1415], ["Ho", 0.9613, 0.7302, 0.142], ["Ho", 0.3784, 0.2153, 0.7607], ["O", 0.9073, 0.9091, 0.8512], ["Ho", 0.7875, 0.5331, 0.8744], ["O", 0.1601, 0.9296, 0.5769], ["O", 0.381, 0.8899, 0.2044], ["O", 0.2465, 0.4546, 0.9854], ["O", 0.818, 0.8278, 0.5466], ["O", 0.4526, 0.3198, 0.9101], ["Si", 0.3933, 0.7204, 0.6051], ["Ho", 0.7173, 0.4489, 0.4037], ["O", 0.342, 0.8312, 0.6869], ["Ho", 0.7745, 0.0132, 0.5409], ["O", 0.6907, 0.9455, 0.3656], ["O", 0.0016, 0.3342, 0.1381]]}, "run_times": ["r²SCAN and HSE06 on the channel's crystal in our DFT code (8 atoms): 8 s on 16 vCPUs (Intel Xeon).", "melt, quench and vibrations of the glass with PET-MAD, 6 runs (106 atoms): 1,112 to 1,254 s each on 4 vCPUs (Intel Xeon).", "r²SCAN relaxation of the glass in our DFT code, 6 runs (106 atoms): 149 to 570 s each on 16 vCPUs (Intel Xeon).", "levels of the glass in our DFT code, once with HSE06 and twice with dielectric-dependent PBE0, 6 runs (106 atoms): 219 to 555 s each on 16 vCPUs (AMD EPYC, Intel Xeon).", "melt and quench of the insulator on the channel with PET-MAD, 10 runs (278 atoms): 592 to 1,473 s each on 16 vCPUs (AMD EPYC, Intel Xeon).", "r²SCAN relaxation of the stack in our DFT code, 10 runs (374 atoms): 213 to 825 s each on 16 vCPUs (AMD EPYC, Intel Xeon)."]}